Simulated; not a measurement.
{"formula": "KAsF6", "space_group": "R-3m", "property": "point defect", "of": {"defect": "F vacancy"}, "method": {"name": "r²SCAN supercell at one k-point, searched from several starting structures in PBEsol, corrected for its size, and set against HSE06's band edges", "program": "VASP 6.6.1, with our DFT code for the band edges and the permittivity, and pydefect 0.10.1 for the correction", "known_error": "Seven anion vacancies' levels were 0.6 eV from measured ones on average; formation energies were 0.5 eV off for Schottky and Frenkel pairs, nearly all in halides, and a like calculation of neutral oxygen vacancies was 0.8 eV off."}, "notes": ["Charges from +1 to −1 were calculated, in a supercell of 64 atoms whose images lie 9.8 Å apart. There, at one mean-value k-point, away from Γ, VASP relaxed five defect structures with PBEsol, and then, with r²SCAN, the best at each charge that the defect held. A relaxation stops, often at its first step in the second functional, once it is predicted to gain under 4 meV more in the first or 8 meV in the second, and that gain is counted. One that runs out of steps may have up to 50 meV left. The size correction (after Kumagai and Oba) uses a static permittivity of 4.6 to 5.3 by axis.", "The remaining notes are on the crystal's structure and ground state.", "A measured crystal that otherwise matches it is reported with a distortion to a lower symmetry, which the calculated one lacks.", "The gap of a halide in r²SCAN is typically 25 to 35% too narrow, by our tests."], "caution": "Some of these results are doubtful; see the notes after them.", "structure": {"cell": {"a": 7.376, "c": 7.153}, "sites": [["K", "3a", 0, 0, 0], ["As", "3b", 0, 0, 0.5], ["F", "18h", 0.1104, 0.8896, 0.6424]], "relaxed_in": "r²SCAN", "starting_structure": "a calculated one from the Materials Project"}, "values": {"host_band_gap_eV": 7.96, "stable_charges": [1, 0, -1], "transition_levels": [{"charges": "+1/0", "above_valence_band_eV": 4.18, "below_conduction_band_eV": 3.78}, {"charges": "0/-1", "above_valence_band_eV": 5.52, "below_conduction_band_eV": 2.44}], "formation_energy_with_fermi_level_at_valence_band_top_eV": {"+1": -2.84, "0": 1.34, "-1": 6.86}, "formation_energy_with_fermi_level_in_mid_gap_eV": 1.14, "growth_for_these_energies": {"favours_the_defect": "most", "chemical_potentials_from_elements_at_0_K_eV": {"F": -2.86}, "in_equilibrium_with": ["solid KAsF₄ (structure by analogy)"]}, "opposite_growth": {"chemical_potentials_from_elements_at_0_K_eV": {"F": -1.09}, "in_equilibrium_with": ["F₂ gas at 1000 K and 1 bar"], "adds_to_formation_energy_eV": 1.77}, "unpaired_electrons": {"+1": 0, "0": 1, "-1": 0}, "capture_of_a_carrier": {"charge_before": 0, "captures": "hole", "zero_phonon_line_eV": 4.18, "relaxation_energy_eV": 2.33, "mean_phonon_energy_meV": 49, "huang_rhys_factor": 47.9, "classical_barrier_to_nonradiative_capture_eV": 0.37, "emission_peak_if_radiative_eV": 1.85, "emission_width_at_300_K_eV": 0.92}}, "ground_state": {"method": "r²SCAN", "program": "our DFT code", "energy_above_hull_meV_per_atom": 0, "magnetic_order": "none"}, "notes_on_the_results": {"notes": ["Aligned by the mean electrostatic potential, HSE06's valence-band top lies 1.17 eV below r²SCAN's, and its conduction-band bottom 0.51 eV above r²SCAN's, whose gap is 6.28 eV with the supercell's settings. Unless it is said below, a deep level stays put while those edges move, so its depth changes by that edge's shift.", "At a charge of +1, its nearest As (at first 1.74 Å away) moves about 0.2 Å outwards. At a charge of 0, with one unpaired electron and 99% of the atoms' spin on one As and four F, its nearest As (at first 1.74 Å away) moves by under 0.05 Å on average. At a charge of −1, its nearest As (at first 1.74 Å away) moves about 0.25 Å inwards.", "At a charge of 0 the defect can capture a hole from the valence-band top, which frees 4.18 eV. The atoms then move, by 4.6 amu^½ Å in mass-weighted distance, and give 2.33 eV to phonons, so the emission peaks at 1.85 eV. Of that relaxation, 0.60 eV is the correction for the cell's size, mostly for the ions' polarisation beyond it. The motion and its forces are only those within the cell. By the forces that set off that motion, the phonons' mean energy is 49 meV, and so the Huang–Rhys factor is 48. That makes the band 0.79 eV wide at half its height in the cold, and 0.92 eV at 300 K. The two states' parabolas cross 0.37 eV up, which is the classical barrier to capture without light. Any error in HSE06's gap passes into these energies. Stiff modes rule the phonons' mean energy, so the Huang–Rhys factor is a lower bound. The hole is taken from its band's edge, though by this method it first traps itself in this crystal, by 1.40 eV, which would lower the zero-phonon line by as much. In our tests in GaN, this method's emission peaks were 0.15 to 0.9 eV too low.", "F₂ is taken as no richer than at 1000 K and 1 bar, and all else is at 0 K. With the Fermi level less than 2.84 eV above the valence-band top, or less than 1.10 eV below the conduction-band bottom, its energy is below zero, so it would form until it had pushed the Fermi level back.", "HSE06 often makes so wide a gap too narrow, by a few tenths of an eV or, in the widest, by over 2 eV, so levels may lie further from one edge or both than is given, and one just inside the true gap may be missed. The edges' error also passes into the formation energies of charged states, and of those with a shallow or localised carrier.", "Another form of this crystal is 2 meV per atom lower, so this one may be unstable to a distortion that this supercell can't hold."]}, "run_times": {"this_property": ["Our DFT code, r²SCAN single point (8 atoms, 100 k-points): 7 s on 4 vCPUs (AMD EPYC).", "Our DFT code, HSE06 single point (8 atoms, 54 k-points): 8 s on 16 vCPUs (AMD EPYC).", "Our DFT code, r²SCAN single point with band energies (8 atoms, 160 k-points, bands at 4 k-points): 10 s on 4 vCPUs (AMD EPYC).", "Our DFT code, r²SCAN DFPT Γ-point phonons, permittivity and Born charges with their ground state (8 atoms, 100 k-points, further k-points of its own for the field's response): 16 s on 16 vCPUs (AMD EPYC).", "pydefect, finite-size charge corrections, 6 runs: 2 to 3 s each on 4 vCPUs, summing to 13 s.", "Its runs, timed or not, include those on the perfect crystal, and any on an element, but not those behind its hull of competing phases."]}}